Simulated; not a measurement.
{"material": "amorphous Y₀.₇La₀.₃O₁.₅ on GaN", "family": "amorphous insulators on GaN and silicon carbide", "design": {"channel": "GaN", "host": "Y", "guest": "La", "share": 0.3, "nitrogen": 0}, "what": "one periodic stack of amorphous Y₀.₇La₀.₃O₁.₅ and GaN(0001), with two interfaces", "formula": "Ga120La12Y28H18N120O69", "method": "Quenched from the melt with the learned potential PET-MAD, and partly relaxed in r²SCAN with the channel's inner planes held. The barriers use this stack's line-up, HSE06 edges for the channel, and dielectric-dependent PBE0 edges for the vibrating glass. The channel is two mirrored halves, whose backs are capped with hydrogen and face each other across a gap.", "check_against_measurements": {"summary": "Barriers for holes were compared with 18 photoemission values from three groups, mostly of simple oxides on GaN. A change of insulator within one group's values was 0.63 eV off, against 1.03 eV for predicting no change, but among the metal oxides alone it was hardly better than predicting no change. Barriers for electrons failed the same check (1.6 eV off, no better than no change), and oxynitrides, the interface's own dipole and the other properties are unchecked.", "properties": {"barrier for holes": {"bar": "missed, with an error in a change of 0.63 eV, where 0.5 was allowed and predicting no change gives 1.03", "least_change_taken_as_resolved": "0.65 eV"}}, "failed": {"barrier for electrons": "an error in a change of 1.63 eV, against a bar of 0.50 and 1.60 for predicting no change"}}, "known_limit": "Against 12 measured cases on GaN and SiC, ten of this method's conduction edges were within about 0.8 eV, as often high as low. MgO's was about 3 eV too low, and that of an oxide of Al and Ti 1.5 eV too high. So a change in the barrier for electrons between insulators was no better than predicting none.", "caveats": ["By our own rule, a cell is partly crystallised if its cations' strongest Bragg peak is over half a perfect crystal's. Glassy ones have 0.15 to 0.4 of it, and some lie between.", "The hybrid's gaps of these glasses can miss those of real films by about 2 eV either way. Silica's is 9.9 eV against a measured 8.9 (Afanas'ev and Stesmans, 2000), and MgO's barriers on GaN are 2.3 eV for holes and 0.1 for electrons, against a measured 1.2 and 2.8 (Supardan and colleagues, 2019)."], "quench_ps": 14.1, "partly_crystallised": false, "strongest_bragg_peak_of_the_cations": 0.391, "barriers_ev": {"electrons": 1.794, "holes": 0.48}, "r2scan_gap_at_one_k_point_ev": 1.575, "largest_force_left_ev_angstrom": 0.382, "structure_from_learned_potential": {"lattice_angstrom": [[9.567, 5.524, 0.0], [-9.567, 5.524, 0.0], [0.0, 0.0, 46.464]], "sites_fractional": [["Ga", 0.993, 0.5016, 0.6041], ["Ga", 0.174, 0.832, 0.6068], ["Ga", 0.9915, 0.9904, 0.6051], ["Ga", 0.1684, 0.3445, 0.6038], ["Ga", 0.3419, 0.6741, 0.6046], ["Ga", 0.3301, 0.1639, 0.6059], ["Ga", 0.4957, 0.4955, 0.6054], ["Ga", 0.6629, 0.8304, 0.603], ["Ga", 0.5111, 0.0076, 0.603], ["Ga", 0.6615, 0.3353, 0.6049], ["Ga", 0.8293, 0.6647, 0.5939], ["Ga", 0.8362, 0.1637, 0.606], ["N", 0.1672, 0.6648, 0.5913], ["N", 0.3349, 0.9996, 0.5914], ["N", 0.16, 0.1654, 0.5926], ["N", 0.3366, 0.5053, 0.5898], ["N", 0.502, 0.8375, 0.5889], ["N", 0.4942, 0.3297, 0.5902], ["N", 0.6612, 0.6618, 0.5889], ["N", 0.8317, 0.997, 0.5901], ["N", 0.6761, 0.1762, 0.5902], ["N", 0.8286, 0.4977, 0.5887], ["N", 0.0035, 0.8304, 0.5908], ["N", 0.9971, 0.3355, 0.5908], ["Ga", 0.1672, 0.6666, 0.5488], ["Ga", 0.3339, 0.0003, 0.5488], ["Ga", 0.1664, 0.1671, 0.5491], ["Ga", 0.3339, 0.501, 0.5481], ["Ga", 0.4996, 0.8337, 0.5475], ["Ga", 0.4991, 0.3327, 0.5484], ["Ga", 0.663, 0.6657, 0.5467], ["Ga", 0.8332, 0.0004, 0.5482], ["Ga", 0.6686, 0.1682, 0.5483], ["Ga", 0.8327, 0.4968, 0.5466], ["Ga", 0.0036, 0.8358, 0.5473], ["Ga", 0.9992, 0.333, 0.5485], ["N", 0.0, 0.5, 0.5342], ["N", 0.1667, 0.8333, 0.5342], ["N", 0.0, 0.0, 0.5342], ["N", 0.1667, 0.3333, 0.5342], ["N", 0.3333, 0.6667, 0.5342], ["N", 0.3333, 0.1667, 0.5342], ["N", 0.5, 0.5, 0.5342], ["N", 0.6667, 0.8333, 0.5342], ["N", 0.5, 0.0, 0.5342], ["N", 0.6667, 0.3333, 0.5342], ["N", 0.8333, 0.6667, 0.5342], ["N", 0.8333, 0.1667, 0.5342], ["Ga", 0.0, 0.5, 0.4921], ["Ga", 0.1667, 0.8333, 0.4921], ["Ga", 0.0, 0.0, 0.4921], ["Ga", 0.1667, 0.3333, 0.4921], ["Ga", 0.3333, 0.6667, 0.4921], ["Ga", 0.3333, 0.1667, 0.4921], ["Ga", 0.5, 0.5, 0.4921], ["Ga", 0.6667, 0.8333, 0.4921], ["Ga", 0.5, 0.0, 0.4921], ["Ga", 0.6667, 0.3333, 0.4921], ["Ga", 0.8333, 0.6667, 0.4921], ["Ga", 0.8333, 0.1667, 0.4921], ["N", 0.1667, 0.6667, 0.4783], ["N", 0.3333, 1.0, 0.4783], ["N", 0.1667, 0.1667, 0.4783], ["N", 0.3333, 0.5, 0.4783], ["N", 0.5, 0.8333, 0.4783], ["N", 0.5, 0.3333, 0.4783], ["N", 0.6667, 0.6667, 0.4783], ["N", 0.8333, 1.0, 0.4783], ["N", 0.6667, 0.1667, 0.4783], ["N", 0.8333, 0.5, 0.4783], ["N", 0.0, 0.8333, 0.4783], ["N", 1.0, 0.3333, 0.4783], ["Ga", 0.1667, 0.6667, 0.4362], ["Ga", 0.3333, 1.0, 0.4362], ["Ga", 0.1667, 0.1667, 0.4362], ["Ga", 0.3333, 0.5, 0.4362], ["Ga", 0.5, 0.8333, 0.4362], ["Ga", 0.5, 0.3333, 0.4362], ["Ga", 0.6667, 0.6667, 0.4362], ["Ga", 0.8333, 1.0, 0.4362], ["Ga", 0.6667, 0.1667, 0.4362], ["Ga", 0.8333, 0.5, 0.4362], ["Ga", 0.0, 0.8333, 0.4362], ["Ga", 1.0, 0.3333, 0.4362], ["N", 0.0, 0.5, 0.4224], ["N", 0.1667, 0.8333, 0.4224], ["N", 0.0, 0.0, 0.4224], ["N", 0.1667, 0.3333, 0.4224], ["N", 0.3333, 0.6667, 0.4224], ["N", 0.3333, 0.1667, 0.4224], ["N", 0.5, 0.5, 0.4224], ["N", 0.6667, 0.8333, 0.4224], ["N", 0.5, 0.0, 0.4224], ["N", 0.6667, 0.3333, 0.4224], ["N", 0.8333, 0.6667, 0.4224], ["N", 0.8333, 0.1667, 0.4224], ["Ga", 0.0, 0.5, 0.3803], ["Ga", 0.1667, 0.8333, 0.3803], ["Ga", 0.0, 0.0, 0.3803], ["Ga", 0.1667, 0.3333, 0.3803], ["Ga", 0.3333, 0.6667, 0.3803], ["Ga", 0.3333, 0.1667, 0.3803], ["Ga", 0.5, 0.5, 0.3803], ["Ga", 0.6667, 0.8333, 0.3803], ["Ga", 0.5, 0.0, 0.3803], ["Ga", 0.6667, 0.3333, 0.3803], ["Ga", 0.8333, 0.6667, 0.3803], ["Ga", 0.8333, 0.1667, 0.3803], ["N", 0.1667, 0.6667, 0.3665], ["N", 0.3333, 1.0, 0.3665], ["N", 0.1667, 0.1667, 0.3665], ["N", 0.3333, 0.5, 0.3665], ["N", 0.5, 0.8333, 0.3665], ["N", 0.5, 0.3333, 0.3665], ["N", 0.6667, 0.6667, 0.3665], ["N", 0.8333, 1.0, 0.3665], ["N", 0.6667, 0.1667, 0.3665], ["N", 0.8333, 0.5, 0.3665], ["N", 0.0, 0.8333, 0.3665], ["N", 1.0, 0.3333, 0.3665], ["H", 0.3333, 1.0, 0.3445], ["H", 0.1667, 0.1667, 0.3445], ["H", 0.3333, 0.5, 0.3445], ["H", 0.5, 0.8333, 0.3445], ["H", 0.6667, 0.6667, 0.3445], ["H", 0.6667, 0.1667, 0.3445], ["H", 0.8333, 0.5, 0.3445], ["H", 0.0, 0.8333, 0.3445], ["H", 1.0, 0.3333, 0.3445], ["Ga", 0.0061, 0.5006, 0.9998], ["Ga", 0.1682, 0.8351, 0.0], ["Ga", 0.002, 0.9979, 0.0103], ["Ga", 0.1701, 0.3307, 0.9971], ["Ga", 0.3404, 0.6648, 0.9973], ["Ga", 0.3396, 0.1647, 0.9982], ["Ga", 0.5018, 0.4968, 0.9998], ["Ga", 0.6716, 0.8349, 0.9999], ["Ga", 0.4994, 0.9964, 0.9999], ["Ga", 0.6689, 0.332, 0.0072], ["Ga", 0.8338, 0.6651, 0.9993], ["Ga", 0.843, 0.1661, 0.0016], ["N", 0.1725, 0.6687, 0.0127], ["N", 0.3355, 0.9996, 0.014], ["N", 0.172, 0.1659, 0.0133], ["N", 0.3338, 0.4946, 0.0132], ["N", 0.5046, 0.8334, 0.0136], ["N", 0.5012, 0.3297, 0.0148], ["N", 0.6684, 0.6659, 0.0136], ["N", 0.835, 0.9981, 0.0164], ["N", 0.6715, 0.1647, 0.0134], ["N", 0.8371, 0.5, 0.0138], ["N", 0.999, 0.8285, 0.0152], ["N", 0.0074, 0.3352, 0.0138], ["Ga", 0.1687, 0.6672, 0.055], ["Ga", 0.3336, 0.0002, 0.0557], ["Ga", 0.1704, 0.1702, 0.0564], ["Ga", 0.3331, 0.4998, 0.055], ["Ga", 0.4999, 0.8324, 0.0554], ["Ga", 0.4986, 0.3332, 0.0567], ["Ga", 0.6666, 0.6666, 0.0555], ["Ga", 0.831, 0.9991, 0.0579], ["Ga", 0.6667, 0.1646, 0.0565], ["Ga", 0.8356, 0.5016, 0.0565], ["Ga", 0.0, 0.8303, 0.0573], ["Ga", 0.0021, 0.3343, 0.0557], ["N", 0.0, 0.5, 0.0697], ["N", 0.1667, 0.8333, 0.0697], ["N", 0.0, 0.0, 0.0697], ["N", 0.1667, 0.3333, 0.0697], ["N", 0.3333, 0.6667, 0.0697], ["N", 0.3333, 0.1667, 0.0697], ["N", 0.5, 0.5, 0.0697], ["N", 0.6667, 0.8333, 0.0697], ["N", 0.5, 0.0, 0.0697], ["N", 0.6667, 0.3333, 0.0697], ["N", 0.8333, 0.6667, 0.0697], ["N", 0.8333, 0.1667, 0.0697], ["Ga", 0.0, 0.5, 0.1118], ["Ga", 0.1667, 0.8333, 0.1118], ["Ga", 0.0, 0.0, 0.1118], ["Ga", 0.1667, 0.3333, 0.1118], ["Ga", 0.3333, 0.6667, 0.1118], ["Ga", 0.3333, 0.1667, 0.1118], ["Ga", 0.5, 0.5, 0.1118], ["Ga", 0.6667, 0.8333, 0.1118], ["Ga", 0.5, 0.0, 0.1118], ["Ga", 0.6667, 0.3333, 0.1118], ["Ga", 0.8333, 0.6667, 0.1118], ["Ga", 0.8333, 0.1667, 0.1118], ["N", 0.1667, 0.6667, 0.1256], ["N", 0.3333, 1.0, 0.1256], ["N", 0.1667, 0.1667, 0.1256], ["N", 0.3333, 0.5, 0.1256], ["N", 0.5, 0.8333, 0.1256], ["N", 0.5, 0.3333, 0.1256], ["N", 0.6667, 0.6667, 0.1256], ["N", 0.8333, 1.0, 0.1256], ["N", 0.6667, 0.1667, 0.1256], ["N", 0.8333, 0.5, 0.1256], ["N", 0.0, 0.8333, 0.1256], ["N", 1.0, 0.3333, 0.1256], ["Ga", 0.1667, 0.6667, 0.1677], ["Ga", 0.3333, 1.0, 0.1677], ["Ga", 0.1667, 0.1667, 0.1677], ["Ga", 0.3333, 0.5, 0.1677], ["Ga", 0.5, 0.8333, 0.1677], ["Ga", 0.5, 0.3333, 0.1677], ["Ga", 0.6667, 0.6667, 0.1677], ["Ga", 0.8333, 1.0, 0.1677], ["Ga", 0.6667, 0.1667, 0.1677], ["Ga", 0.8333, 0.5, 0.1677], ["Ga", 0.0, 0.8333, 0.1677], ["Ga", 1.0, 0.3333, 0.1677], ["N", 0.0, 0.5, 0.1815], ["N", 0.1667, 0.8333, 0.1815], ["N", 0.0, 0.0, 0.1815], ["N", 0.1667, 0.3333, 0.1815], ["N", 0.3333, 0.6667, 0.1815], ["N", 0.3333, 0.1667, 0.1815], ["N", 0.5, 0.5, 0.1815], ["N", 0.6667, 0.8333, 0.1815], ["N", 0.5, 0.0, 0.1815], ["N", 0.6667, 0.3333, 0.1815], ["N", 0.8333, 0.6667, 0.1815], ["N", 0.8333, 0.1667, 0.1815], ["Ga", 0.0, 0.5, 0.2236], ["Ga", 0.1667, 0.8333, 0.2236], ["Ga", 0.0, 0.0, 0.2236], ["Ga", 0.1667, 0.3333, 0.2236], ["Ga", 0.3333, 0.6667, 0.2236], ["Ga", 0.3333, 0.1667, 0.2236], ["Ga", 0.5, 0.5, 0.2236], ["Ga", 0.6667, 0.8333, 0.2236], ["Ga", 0.5, 0.0, 0.2236], ["Ga", 0.6667, 0.3333, 0.2236], ["Ga", 0.8333, 0.6667, 0.2236], ["Ga", 0.8333, 0.1667, 0.2236], ["N", 0.1667, 0.6667, 0.2374], ["N", 0.3333, 1.0, 0.2374], ["N", 0.1667, 0.1667, 0.2374], ["N", 0.3333, 0.5, 0.2374], ["N", 0.5, 0.8333, 0.2374], ["N", 0.5, 0.3333, 0.2374], ["N", 0.6667, 0.6667, 0.2374], ["N", 0.8333, 1.0, 0.2374], ["N", 0.6667, 0.1667, 0.2374], ["N", 0.8333, 0.5, 0.2374], ["N", 0.0, 0.8333, 0.2374], ["N", 1.0, 0.3333, 0.2374], ["H", 0.3333, 1.0, 0.2593], ["H", 0.1667, 0.1667, 0.2593], ["H", 0.3333, 0.5, 0.2593], ["H", 0.5, 0.8333, 0.2593], ["H", 0.6667, 0.6667, 0.2593], ["H", 0.6667, 0.1667, 0.2593], ["H", 0.8333, 0.5, 0.2593], ["H", 0.0, 0.8333, 0.2593], ["H", 1.0, 0.3333, 0.2593], ["Y", 0.9003, 0.0962, 0.7497], ["Y", 0.1154, 0.5966, 0.8682], ["O", 0.9454, 0.3588, 0.8535], ["O", 0.3553, 0.1743, 0.9592], ["O", 0.1402, 0.8185, 0.8523], ["O", 0.9653, 0.5174, 0.6437], ["Y", 0.016, 0.3645, 0.7998], ["O", 0.7056, 0.7391, 0.8523], ["O", 0.4662, 0.5372, 0.821], ["O", 0.9233, 0.1126, 0.9064], ["La", 0.7223, 0.2731, 0.8723], ["O", 0.1741, 0.8212, 0.647], ["O", 0.8606, 0.1517, 0.6459], ["Y", 0.3784, 0.0538, 0.7949], ["O", 0.8509, 0.8197, 0.9077], ["Y", 0.6775, 0.0295, 0.9367], ["O", 0.949, 0.0686, 0.7049], ["O", 0.3602, 0.6991, 0.6444], ["O", 0.6253, 0.2073, 0.8006], ["Y", 0.4768, 0.3203, 0.6731], ["Y", 0.1587, 0.5464, 0.6637], ["O", 0.3306, 0.5045, 0.7685], ["Y", 0.3252, 0.9872, 0.9323], ["Y", 0.0529, 0.0529, 0.8039], ["La", 0.2387, 0.389, 0.7274], ["O", 0.2343, 0.7663, 0.9113], ["O", 0.0128, 0.4027, 0.6956], ["La", 0.7109, 0.6033, 0.7289], ["O", 0.6823, 0.0567, 0.7539], ["O", 0.1462, 0.8579, 0.9617], ["O", 0.2683, 0.2092, 0.7023], ["O", 0.3519, 0.6721, 0.8633], ["O", 0.656, 0.7998, 0.641], ["Y", 0.3579, 0.6556, 0.8086], ["O", 0.9236, 0.5005, 0.7824], ["O", 0.6636, 0.3657, 0.644], ["O", 0.6734, 0.0394, 0.8534], ["O", 0.3178, 0.2974, 0.8819], ["La", 0.191, 0.0168, 0.7353], ["O", 0.891, 0.1336, 0.8017], ["O", 0.5787, 0.8665, 0.9034], ["O", 0.0042, 0.0048, 0.854], ["O", 0.1702, 0.0426, 0.913], ["Y", 0.245, 0.0653, 0.8669], ["La", 0.7902, 0.2976, 0.671], ["O", 0.6408, 0.5258, 0.7781], ["Y", 0.9849, 0.325, 0.9338], ["O", 0.1533, 0.9299, 0.7841], ["La", 0.4434, 0.8034, 0.7421], ["Y", 0.0845, 0.7185, 0.8012], ["O", 0.6528, 0.4249, 0.8526], ["O", 0.1726, 0.3786, 0.6432], ["O", 0.4967, 0.4928, 0.7066], ["Y", 0.9155, 0.7472, 0.8635], ["Y", 0.512, 0.5026, 0.8633], ["O", 0.1639, 0.303, 0.9574], ["Y", 0.7323, 0.4415, 0.8065], ["La", 0.0963, 0.2693, 0.8659], ["O", 0.0167, 0.3343, 0.7531], ["Y", 0.7731, 0.9499, 0.6734], ["O", 0.4204, 0.9023, 0.8183], ["La", 0.9476, 0.7366, 0.6661], ["La", 0.4045, 0.9387, 0.6726], ["O", 0.4289, 0.0657, 0.8875], ["Y", 0.7751, 0.935, 0.8747], ["Y", 0.3598, 0.3517, 0.7922], ["O", 0.5597, 0.0359, 0.6411], ["O", 0.1643, 0.3043, 0.8189], ["Y", 0.0186, 0.6695, 0.9343], ["O", 0.7148, 0.8611, 0.9611], ["O", 0.7754, 0.4421, 0.7176], ["O", 0.5484, 0.1773, 0.693], ["O", 0.3171, 0.1584, 0.6455], ["O", 0.0008, 0.4976, 0.9603], ["O", 0.8688, 0.1457, 0.9638], ["Y", 0.3478, 0.3348, 0.9317], ["O", 0.1506, 0.4558, 0.9021], ["O", 0.1408, 0.576, 0.8226], ["Y", 0.9847, 0.9984, 0.934], ["O", 0.2984, 0.152, 0.8232], ["O", 0.1369, 0.1665, 0.7622], ["O", 0.7642, 0.2423, 0.9182], ["O", 0.5214, 0.4805, 0.9616], ["Y", 0.4467, 0.8992, 0.865], ["Y", 0.5049, 0.6533, 0.6729], ["O", 0.866, 0.8964, 0.7768], ["O", 0.2959, 0.6141, 0.7046], ["O", 0.4999, 0.0042, 0.9605], ["O", 0.5632, 0.801, 0.7883], ["O", 0.5645, 0.872, 0.6954], ["O", 0.8752, 0.6712, 0.8194], ["O", 0.9685, 0.948, 0.645], ["O", 0.9331, 0.5932, 0.8915], ["O", 0.37, 0.659, 0.9597], ["O", 0.3896, 0.9805, 0.7427], ["La", 0.1122, 0.1687, 0.665], ["O", 0.4829, 0.4855, 0.6445], ["Y", 0.7021, 0.7209, 0.8024], ["Y", 0.3601, 0.6573, 0.9143], ["Y", 0.6641, 0.0282, 0.8028], ["O", 0.2274, 0.6964, 0.7686], ["O", 0.7544, 0.7443, 0.6898], ["O", 0.035, 0.7576, 0.7104], ["Y", 0.6691, 0.6735, 0.9373], ["La", 0.6015, 0.2105, 0.7412], ["La", 0.0256, 0.5431, 0.7342], ["O", 0.4911, 0.5509, 0.9087], ["O", 0.8446, 0.6701, 0.9601], ["O", 0.4172, 0.2235, 0.7638]]}, "structure_after_r2scan": {"lattice_angstrom": [[9.567, 5.524, 0.0], [-9.567, 5.524, 0.0], [0.0, 0.0, 46.464]], "sites_fractional": [["Ga", 0.9925, 0.5021, 0.6039], ["Ga", 0.1721, 0.8324, 0.6069], ["Ga", 0.9914, 0.9932, 0.6046], ["Ga", 0.1681, 0.3476, 0.6037], ["Ga", 0.3414, 0.6752, 0.6045], ["Ga", 0.3292, 0.1655, 0.6062], ["Ga", 0.4954, 0.4979, 0.6051], ["Ga", 0.6623, 0.8319, 0.6027], ["Ga", 0.5117, 0.0087, 0.6039], ["Ga", 0.6607, 0.3373, 0.6047], ["Ga", 0.8291, 0.6656, 0.594], ["Ga", 0.8356, 0.1667, 0.6056], ["N", 0.1664, 0.6661, 0.591], ["N", 0.3349, 0.0008, 0.5917], ["N", 0.1602, 0.1682, 0.5924], ["N", 0.3364, 0.5069, 0.5895], ["N", 0.5015, 0.8393, 0.5888], ["N", 0.493, 0.331, 0.5902], ["N", 0.6615, 0.6634, 0.5887], ["N", 0.8311, 0.9991, 0.5898], ["N", 0.6748, 0.1776, 0.5901], ["N", 0.8284, 0.4988, 0.5883], ["N", 0.003, 0.8323, 0.5906], ["N", 0.997, 0.3372, 0.5902], ["Ga", 0.1672, 0.6668, 0.5489], ["Ga", 0.3341, 0.0005, 0.5493], ["Ga", 0.1665, 0.1677, 0.5494], ["Ga", 0.3338, 0.5012, 0.5482], ["Ga", 0.4995, 0.8341, 0.5477], ["Ga", 0.4988, 0.3328, 0.5486], ["Ga", 0.6629, 0.6658, 0.5468], ["Ga", 0.8331, 0.0007, 0.5482], ["Ga", 0.6683, 0.1682, 0.5485], ["Ga", 0.8326, 0.4969, 0.5467], ["Ga", 0.0037, 0.836, 0.5475], ["Ga", 0.9992, 0.3332, 0.5485], ["N", 0.0, 0.5, 0.5342], ["N", 0.1667, 0.8333, 0.5342], ["N", 0.0, 0.0, 0.5342], ["N", 0.1667, 0.3333, 0.5342], ["N", 0.3333, 0.6667, 0.5342], ["N", 0.3333, 0.1667, 0.5342], ["N", 0.5, 0.5, 0.5342], ["N", 0.6667, 0.8333, 0.5342], ["N", 0.5, 0.0, 0.5342], ["N", 0.6667, 0.3333, 0.5342], ["N", 0.8333, 0.6667, 0.5342], ["N", 0.8333, 0.1667, 0.5342], ["Ga", 0.0, 0.5, 0.4921], ["Ga", 0.1667, 0.8333, 0.4921], ["Ga", 0.0, 0.0, 0.4921], ["Ga", 0.1667, 0.3333, 0.4921], ["Ga", 0.3333, 0.6667, 0.4921], ["Ga", 0.3333, 0.1667, 0.4921], ["Ga", 0.5, 0.5, 0.4921], ["Ga", 0.6667, 0.8333, 0.4921], ["Ga", 0.5, 0.0, 0.4921], ["Ga", 0.6667, 0.3333, 0.4921], ["Ga", 0.8333, 0.6667, 0.4921], ["Ga", 0.8333, 0.1667, 0.4921], ["N", 0.1667, 0.6667, 0.4783], ["N", 0.3333, 1.0, 0.4783], ["N", 0.1667, 0.1667, 0.4783], ["N", 0.3333, 0.5, 0.4783], ["N", 0.5, 0.8333, 0.4783], ["N", 0.5, 0.3333, 0.4783], ["N", 0.6667, 0.6667, 0.4783], ["N", 0.8333, 1.0, 0.4783], ["N", 0.6667, 0.1667, 0.4783], ["N", 0.8333, 0.5, 0.4783], ["N", 0.0, 0.8333, 0.4783], ["N", 1.0, 0.3333, 0.4783], ["Ga", 0.1667, 0.6667, 0.4362], ["Ga", 0.3333, 1.0, 0.4362], ["Ga", 0.1667, 0.1667, 0.4362], ["Ga", 0.3333, 0.5, 0.4362], ["Ga", 0.5, 0.8333, 0.4362], ["Ga", 0.5, 0.3333, 0.4362], ["Ga", 0.6667, 0.6667, 0.4362], ["Ga", 0.8333, 1.0, 0.4362], ["Ga", 0.6667, 0.1667, 0.4362], ["Ga", 0.8333, 0.5, 0.4362], ["Ga", 0.0, 0.8333, 0.4362], ["Ga", 1.0, 0.3333, 0.4362], ["N", 0.0, 0.5, 0.4224], ["N", 0.1667, 0.8333, 0.4224], ["N", 0.0, 0.0, 0.4224], ["N", 0.1667, 0.3333, 0.4224], ["N", 0.3333, 0.6667, 0.4224], ["N", 0.3333, 0.1667, 0.4224], ["N", 0.5, 0.5, 0.4224], ["N", 0.6667, 0.8333, 0.4224], ["N", 0.5, 0.0, 0.4224], ["N", 0.6667, 0.3333, 0.4224], ["N", 0.8333, 0.6667, 0.4224], ["N", 0.8333, 0.1667, 0.4224], ["Ga", 0.0, 0.5, 0.3803], ["Ga", 0.1667, 0.8333, 0.3803], ["Ga", 0.0, 0.0, 0.3803], ["Ga", 0.1667, 0.3333, 0.3803], ["Ga", 0.3333, 0.6667, 0.3803], ["Ga", 0.3333, 0.1667, 0.3803], ["Ga", 0.5, 0.5, 0.3803], ["Ga", 0.6667, 0.8333, 0.3803], ["Ga", 0.5, 0.0, 0.3803], ["Ga", 0.6667, 0.3333, 0.3803], ["Ga", 0.8333, 0.6667, 0.3803], ["Ga", 0.8333, 0.1667, 0.3803], ["N", 0.1667, 0.6667, 0.3665], ["N", 0.3333, 1.0, 0.3665], ["N", 0.1667, 0.1667, 0.3665], ["N", 0.3333, 0.5, 0.3665], ["N", 0.5, 0.8333, 0.3665], ["N", 0.5, 0.3333, 0.3665], ["N", 0.6667, 0.6667, 0.3665], ["N", 0.8333, 1.0, 0.3665], ["N", 0.6667, 0.1667, 0.3665], ["N", 0.8333, 0.5, 0.3665], ["N", 0.0, 0.8333, 0.3665], ["N", 1.0, 0.3333, 0.3665], ["H", 0.3333, 1.0, 0.3445], ["H", 0.1667, 0.1667, 0.3445], ["H", 0.3333, 0.5, 0.3445], ["H", 0.5, 0.8333, 0.3445], ["H", 0.6667, 0.6667, 0.3445], ["H", 0.6667, 0.1667, 0.3445], ["H", 0.8333, 0.5, 0.3445], ["H", 0.0, 0.8333, 0.3445], ["H", 1.0, 0.3333, 0.3445], ["Ga", 0.0051, 0.5036, 0.9984], ["Ga", 0.1705, 0.8315, 0.0008], ["Ga", 0.0031, 0.0006, 0.0097], ["Ga", 0.1663, 0.3336, 0.9975], ["Ga", 0.3459, 0.666, 0.9962], ["Ga", 0.3339, 0.1627, 0.9975], ["Ga", 0.4995, 0.4942, 0.9992], ["Ga", 0.6719, 0.839, 0.9992], ["Ga", 0.4977, 0.9991, 0.9993], ["Ga", 0.668, 0.3344, 0.0064], ["Ga", 0.8343, 0.6719, 0.9974], ["Ga", 0.8387, 0.1686, 0.002], ["N", 0.1751, 0.6651, 0.0127], ["N", 0.3342, 0.0008, 0.0142], ["N", 0.1709, 0.1694, 0.0135], ["N", 0.3341, 0.4957, 0.0131], ["N", 0.5049, 0.8365, 0.0132], ["N", 0.4981, 0.3275, 0.0144], ["N", 0.6667, 0.6673, 0.0126], ["N", 0.8358, 0.0006, 0.0159], ["N", 0.6681, 0.1667, 0.014], ["N", 0.836, 0.5049, 0.0127], ["N", 0.0009, 0.8311, 0.0147], ["N", 0.0041, 0.338, 0.0138], ["Ga", 0.1691, 0.6659, 0.0548], ["Ga", 0.3338, 0.0007, 0.0556], ["Ga", 0.1703, 0.1706, 0.0562], ["Ga", 0.3332, 0.5002, 0.0548], ["Ga", 0.4997, 0.8329, 0.055], ["Ga", 0.4981, 0.3327, 0.0563], ["Ga", 0.6664, 0.6668, 0.0548], ["Ga", 0.8311, 0.9993, 0.0574], ["Ga", 0.6659, 0.1649, 0.0564], ["Ga", 0.8357, 0.5025, 0.0558], ["Ga", 1.0, 0.8305, 0.0568], ["Ga", 0.0019, 0.3351, 0.0554], ["N", 0.0, 0.5, 0.0697], ["N", 0.1667, 0.8333, 0.0697], ["N", 0.0, 0.0, 0.0697], ["N", 0.1667, 0.3333, 0.0697], ["N", 0.3333, 0.6667, 0.0697], ["N", 0.3333, 0.1667, 0.0697], ["N", 0.5, 0.5, 0.0697], ["N", 0.6667, 0.8333, 0.0697], ["N", 0.5, 0.0, 0.0697], ["N", 0.6667, 0.3333, 0.0697], ["N", 0.8333, 0.6667, 0.0697], ["N", 0.8333, 0.1667, 0.0697], ["Ga", 0.0, 0.5, 0.1118], ["Ga", 0.1667, 0.8333, 0.1118], ["Ga", 0.0, 0.0, 0.1118], ["Ga", 0.1667, 0.3333, 0.1118], ["Ga", 0.3333, 0.6667, 0.1118], ["Ga", 0.3333, 0.1667, 0.1118], ["Ga", 0.5, 0.5, 0.1118], ["Ga", 0.6667, 0.8333, 0.1118], ["Ga", 0.5, 0.0, 0.1118], ["Ga", 0.6667, 0.3333, 0.1118], ["Ga", 0.8333, 0.6667, 0.1118], ["Ga", 0.8333, 0.1667, 0.1118], ["N", 0.1667, 0.6667, 0.1256], ["N", 0.3333, 1.0, 0.1256], ["N", 0.1667, 0.1667, 0.1256], ["N", 0.3333, 0.5, 0.1256], ["N", 0.5, 0.8333, 0.1256], ["N", 0.5, 0.3333, 0.1256], ["N", 0.6667, 0.6667, 0.1256], ["N", 0.8333, 1.0, 0.1256], ["N", 0.6667, 0.1667, 0.1256], ["N", 0.8333, 0.5, 0.1256], ["N", 0.0, 0.8333, 0.1256], ["N", 1.0, 0.3333, 0.1256], ["Ga", 0.1667, 0.6667, 0.1677], ["Ga", 0.3333, 1.0, 0.1677], ["Ga", 0.1667, 0.1667, 0.1677], ["Ga", 0.3333, 0.5, 0.1677], ["Ga", 0.5, 0.8333, 0.1677], ["Ga", 0.5, 0.3333, 0.1677], ["Ga", 0.6667, 0.6667, 0.1677], ["Ga", 0.8333, 1.0, 0.1677], ["Ga", 0.6667, 0.1667, 0.1677], ["Ga", 0.8333, 0.5, 0.1677], ["Ga", 0.0, 0.8333, 0.1677], ["Ga", 1.0, 0.3333, 0.1677], ["N", 0.0, 0.5, 0.1815], ["N", 0.1667, 0.8333, 0.1815], ["N", 0.0, 0.0, 0.1815], ["N", 0.1667, 0.3333, 0.1815], ["N", 0.3333, 0.6667, 0.1815], ["N", 0.3333, 0.1667, 0.1815], ["N", 0.5, 0.5, 0.1815], ["N", 0.6667, 0.8333, 0.1815], ["N", 0.5, 0.0, 0.1815], ["N", 0.6667, 0.3333, 0.1815], ["N", 0.8333, 0.6667, 0.1815], ["N", 0.8333, 0.1667, 0.1815], ["Ga", 0.0, 0.5, 0.2236], ["Ga", 0.1667, 0.8333, 0.2236], ["Ga", 0.0, 0.0, 0.2236], ["Ga", 0.1667, 0.3333, 0.2236], ["Ga", 0.3333, 0.6667, 0.2236], ["Ga", 0.3333, 0.1667, 0.2236], ["Ga", 0.5, 0.5, 0.2236], ["Ga", 0.6667, 0.8333, 0.2236], ["Ga", 0.5, 0.0, 0.2236], ["Ga", 0.6667, 0.3333, 0.2236], ["Ga", 0.8333, 0.6667, 0.2236], ["Ga", 0.8333, 0.1667, 0.2236], ["N", 0.1667, 0.6667, 0.2374], ["N", 0.3333, 1.0, 0.2374], ["N", 0.1667, 0.1667, 0.2374], ["N", 0.3333, 0.5, 0.2374], ["N", 0.5, 0.8333, 0.2374], ["N", 0.5, 0.3333, 0.2374], ["N", 0.6667, 0.6667, 0.2374], ["N", 0.8333, 1.0, 0.2374], ["N", 0.6667, 0.1667, 0.2374], ["N", 0.8333, 0.5, 0.2374], ["N", 0.0, 0.8333, 0.2374], ["N", 1.0, 0.3333, 0.2374], ["H", 0.3333, 1.0, 0.2593], ["H", 0.1667, 0.1667, 0.2593], ["H", 0.3333, 0.5, 0.2593], ["H", 0.5, 0.8333, 0.2593], ["H", 0.6667, 0.6667, 0.2593], ["H", 0.6667, 0.1667, 0.2593], ["H", 0.8333, 0.5, 0.2593], ["H", 0.0, 0.8333, 0.2593], ["H", 1.0, 0.3333, 0.2593], ["Y", 0.8598, 0.0798, 0.7492], ["Y", 0.0922, 0.5807, 0.8672], ["O", 0.9192, 0.3496, 0.8521], ["O", 0.3208, 0.1563, 0.9583], ["O", 0.0899, 0.787, 0.8511], ["O", 0.9629, 0.5176, 0.643], ["Y", 0.0022, 0.3548, 0.7978], ["O", 0.6668, 0.7299, 0.8485], ["O", 0.4381, 0.5208, 0.8171], ["O", 0.8897, 0.0825, 0.9082], ["La", 0.7049, 0.2782, 0.8712], ["O", 0.1666, 0.8199, 0.6468], ["O", 0.8616, 0.1607, 0.645], ["Y", 0.3514, 0.049, 0.8005], ["O", 0.7948, 0.7812, 0.9045], ["Y", 0.6667, 0.0273, 0.9352], ["O", 0.9348, 0.0814, 0.7045], ["O", 0.3576, 0.6991, 0.6437], ["O", 0.5949, 0.2026, 0.8049], ["Y", 0.4732, 0.3306, 0.6731], ["Y", 0.1593, 0.5571, 0.6639], ["O", 0.2433, 0.4641, 0.7736], ["Y", 0.3104, 0.9761, 0.9322], ["Y", 0.0114, 0.0292, 0.804], ["La", 0.1876, 0.3714, 0.7274], ["O", 0.2199, 0.7535, 0.9079], ["O", 0.0177, 0.4108, 0.6961], ["La", 0.7185, 0.6184, 0.7279], ["O", 0.639, 0.0511, 0.7547], ["O", 0.1579, 0.8279, 0.9626], ["O", 0.254, 0.2142, 0.7031], ["O", 0.3391, 0.6524, 0.8627], ["O", 0.6532, 0.8016, 0.6403], ["Y", 0.3306, 0.6484, 0.8068], ["O", 0.9016, 0.4923, 0.7826], ["O", 0.6619, 0.3732, 0.6432], ["O", 0.6491, 0.0306, 0.854], ["O", 0.2575, 0.2471, 0.8878], ["La", 0.1655, 0.0113, 0.7362], ["O", 0.8582, 0.1164, 0.7994], ["O", 0.5519, 0.85, 0.9041], ["O", 0.9657, 0.987, 0.8537], ["O", 0.1064, 0.9475, 0.9141], ["Y", 0.1897, 0.0209, 0.8689], ["La", 0.7878, 0.3054, 0.6713], ["O", 0.621, 0.5166, 0.7745], ["Y", 0.9661, 0.3232, 0.9339], ["O", 0.1301, 0.9238, 0.7848], ["La", 0.4228, 0.8093, 0.7397], ["Y", 0.0593, 0.7117, 0.8019], ["O", 0.6529, 0.4594, 0.8534], ["O", 0.1683, 0.3846, 0.6426], ["O", 0.5076, 0.4997, 0.7052], ["Y", 0.8545, 0.6941, 0.8624], ["Y", 0.4887, 0.5213, 0.8609], ["O", 0.155, 0.3189, 0.958], ["Y", 0.7095, 0.4388, 0.8049], ["La", 0.0615, 0.2454, 0.8672], ["O", 0.9666, 0.3116, 0.7512], ["Y", 0.7603, 0.9576, 0.6722], ["O", 0.3924, 0.8899, 0.8202], ["La", 0.9357, 0.7397, 0.6652], ["La", 0.3972, 0.9568, 0.673], ["O", 0.3916, 0.0447, 0.8869], ["Y", 0.7494, 0.9205, 0.8737], ["Y", 0.308, 0.3241, 0.7929], ["O", 0.5632, 0.0398, 0.6416], ["O", 0.1249, 0.274, 0.8208], ["Y", 0.0076, 0.6761, 0.9314], ["O", 0.7145, 0.8691, 0.9603], ["O", 0.767, 0.4398, 0.7169], ["O", 0.5514, 0.1927, 0.6911], ["O", 0.3145, 0.1603, 0.6456], ["O", 0.9911, 0.5031, 0.959], ["O", 0.8458, 0.154, 0.964], ["Y", 0.3258, 0.3275, 0.9319], ["O", 0.1293, 0.4451, 0.9016], ["O", 0.1179, 0.5663, 0.8216], ["Y", 0.9336, 0.9459, 0.9337], ["O", 0.2618, 0.1348, 0.8268], ["O", 0.1028, 0.1572, 0.7635], ["O", 0.75, 0.2357, 0.9157], ["O", 0.5166, 0.4656, 0.9613], ["Y", 0.4264, 0.8856, 0.8666], ["Y", 0.5017, 0.6574, 0.6738], ["O", 0.8343, 0.879, 0.7722], ["O", 0.2977, 0.6115, 0.7044], ["O", 0.4926, 0.0073, 0.9602], ["O", 0.5341, 0.7934, 0.7859], ["O", 0.558, 0.8772, 0.6949], ["O", 0.8458, 0.6698, 0.8157], ["O", 0.967, 0.9541, 0.6442], ["O", 0.9082, 0.5653, 0.8913], ["O", 0.4003, 0.661, 0.9593], ["O", 0.3604, 0.9756, 0.7265], ["La", 0.1039, 0.1737, 0.6649], ["O", 0.4806, 0.4917, 0.6439], ["Y", 0.6697, 0.7087, 0.799], ["Y", 0.3336, 0.6414, 0.9141], ["Y", 0.6339, 0.0223, 0.8037], ["O", 0.2105, 0.7066, 0.7679], ["O", 0.7493, 0.7566, 0.6887], ["O", 0.0007, 0.747, 0.7109], ["Y", 0.6259, 0.6639, 0.9383], ["La", 0.5691, 0.2092, 0.7398], ["La", 0.0018, 0.5402, 0.7349], ["O", 0.4602, 0.5326, 0.9079], ["O", 0.8459, 0.7039, 0.9582], ["O", 0.3761, 0.1928, 0.7656]]}, "definitions": "The barrier for holes is the channel's valence edge less the insulator's, and that for electrons is the insulator's conduction edge less the channel's. By our own rule, the glass's valence edge passes over one filled level for every 20 anions, which in oxides usually puts it 0.2 to 0.7 eV under the highest, and with nitrogen can put it further. Its conduction edge passes over up to as many empty levels that are spread over fewer than ten atoms.", "run_times": ["r²SCAN and HSE06 on the channel's crystal (4 atoms): 11 s on 16 vCPUs (Intel Xeon).", "melt, quench and vibrations of the glass with PET-MAD, 6 runs (100 atoms): 832 to 2,597 s each on 4 vCPUs (AMD EPYC, Intel Xeon).", "r²SCAN relaxation of the glass in the DFT code, 6 runs (100 atoms): 227 to 1,230 s each on 16 vCPUs (AMD EPYC, Intel Xeon).", "levels of the glass in the DFT code, once with HSE06 and twice with dielectric-dependent PBE0, 6 runs (100 atoms): 257 to 432 s each on 16 vCPUs (AMD EPYC, Intel Xeon).", "melt and quench of the insulator on the channel with PET-MAD, 10 runs (277 atoms): 677 to 1,670 s each on 16 vCPUs (AMD EPYC, Intel Xeon).", "r²SCAN relaxation of the stack in the DFT code, 10 runs (367 atoms): 341 to 1,315 s each on 16 vCPUs (Intel Xeon)."]}